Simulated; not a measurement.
{"formula": "CaLaPd4Al2", "space_group": "P-6m2", "property": "orbital make-up of the electronic states", "method": {"name": "r²SCAN, with Löwdin's projections of the states", "program": "our DFT code", "known_error": "In our tests on 61 crystals, our DFT code and VASP agreed within 0.05 eV on a centre and 1 point on a share nine times in ten, but another choice of orbitals often changes a share by 10 to 60% of itself, and typically moves a centre by 0.1 eV, or by 0.3 for an early metal's d and 0.7 for a metal's p."}, "notes": ["Our DFT code projects the states on free atoms' orbitals, made orthogonal by Löwdin's method, and our own script averages over energy, so counts and shares are approximate.", "A shell's centre is the mean energy of the middle 80% of its filled states, over all its element's atoms, and its marks are the means around their 10% and 90% points. Its count includes its share of the bonds, so a formally empty shell has one too.", "Energies are from the Fermi level, and states are counted down to −12 eV, or −17 for La 5d and Al 3p. A shell may have gaps between its marks, so its centre is a mean and needn't be a level. Weight in a distant band can pull a mark far out, and the centre too.", "Densities of states are of both spins, and are converged to about 5%, except beside narrow peaks and in dips. Those at the Fermi level are averaged over about 0.1 eV, so beside a steep edge they take in its tail.", "The rest of the states lies in shells that aren't named, such as most elements' outer s, or in no orbital, as between the atoms. Most metals' empty p shells aren't projected on, so their neighbours' counts and shares take in part of that weight.", "The empty d shell of Ca is projected on for the shares, and not for the counts.", "The d shells of Ca and La are wide enough to take in part of the neighbours' states, so their weight in the filled states and at the Fermi level can be too high.", "The f shell of La is empty in the free atom, so its count is mixed in from other states, and its weight in the filled states and at the Fermi level depends much on the projection."], "values": {"filled_shells": {"La 5d": {"electrons_per_atom": 2.0, "centre_eV": -2.46, "lower_mark_eV": -5.5, "upper_mark_eV": -0.3}, "La 4f": {"electrons_per_atom": 0.2, "centre_eV": -2.36, "lower_mark_eV": -4.5, "upper_mark_eV": -0.3}, "Pd 4d": {"electrons_per_atom": 9.4, "centre_eV": -3.36, "lower_mark_eV": -4.7, "upper_mark_eV": -2.2}, "Al 3p": {"electrons_per_atom": 2.2, "centre_eV": -2.87, "lower_mark_eV": -5.0, "upper_mark_eV": -0.4}}, "states_at_the_fermi_level_per_eV_per_atom": 0.5, "mean_states_per_eV_per_atom_in_ranges_from_the_fermi_level": {"−1.5 to 0 eV": 0.4, "−0.3 to 0 eV": 0.48, "0 to 0.3 eV": 0.48, "0 to 1.5 eV": 0.61}, "shares_at_the_fermi_level_percent": {"Al 3p": 32, "La 5d": 21, "Pd 4d": 16, "Ca 3d": 7, "La 4f": 2, "the rest": 22}, "states_at_the_fermi_level_per_eV_per_atom_of_its_element": {"Ca 3d": 0.29, "La 5d": 0.84, "La 4f": 0.079, "Pd 4d": 0.16, "Al 3p": 0.63}}, "structure": {"cell": {"a": 4.363, "c": 9.785}, "sites": [["Ca", "1a", 0, 0, 0], ["La", "1d", "1/3", "2/3", 0.5], ["Pd", "2g", 0, 0, 0.3103], ["Pd", "2h", "1/3", "2/3", 0.1816], ["Al", "2i", "2/3", "1/3", 0.2422]], "relaxed_in": "r²SCAN", "starting_structure": "a calculated one from the Open Quantum Materials Database"}, "ground_state": {"method": "r²SCAN", "program": "our DFT code", "energy_above_hull_meV_per_atom": 30, "magnetic_order": "none"}, "notes_on_the_results": {"notes": ["Within 1.5 eV of the Fermi level the density of states, per eV and atom and averaged over about 0.1 eV, is highest (0.78) at +1.10 eV. Within 1.5 eV of the Fermi level it is lowest (0.33) at −0.95 eV."]}, "run_times": {"this_property": ["Our DFT code, r²SCAN single point with density of states, 2 runs (8 atoms, 324 k-points, 2,023-point k-mesh for the density of states): 47 to 73 s each on 4 vCPUs (AMD EPYC).", "Of these, the runs added for the analysis of the shells (methods run: r²SCAN) used 3.1 vCPU-minutes.", "Of these, the runs added for the analysis of the Fermi level (methods run: r²SCAN) used 4.9 vCPU-minutes.", "A calculation may also rest on runs that weren't added for it."]}}